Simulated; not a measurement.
{"formula": "Ba2CaAl2As4", "space_group": "C2/m", "property": "point defect", "of": {"defect": "O on As's site", "site": ["As", "4i", 0.475, 0, 0.2502]}, "method": {"name": "r²SCAN+rVV10 supercell at one k-point, searched from several starting structures in PBEsol, corrected for its size, and set against HSE06's band edges", "program": "VASP 6.6.1, with our DFT code for the band edges and the permittivity, and pydefect 0.10.1 for the correction"}, "notes": ["Charges from +1 to −1 were calculated, in a supercell of 54 atoms whose images lie 11.0 Å apart. There, at one mean-value k-point, away from Γ, VASP relaxed twelve defect structures with PBEsol, and then, with r²SCAN+rVV10, the best at each charge that the defect held. A relaxation stops, often at its first step in the second functional, once it is predicted to gain under 4 meV more in the first or 8 meV in the second, and that gain is counted. One that runs out of steps may have up to 50 meV left. The size correction (after Kumagai and Oba) uses a static permittivity of 15.1 to 17.9 by axis. Of two sites it is on the one that is lowest at a charge of +1, by 0.90 eV in PBEsol. Its other charges were started only there, and on another site its levels may differ.", "O₂ is taken as no richer than at 1000 K and 1 bar, and all else is at 0 K.", "Only the nearest neighbours are listed, so longer bonds may be left out."], "caution": "Some of these results are doubtful; see the notes after them.", "values": {"host_band_gap_eV": 0.84, "stable_charges": [1, 0], "transition_levels": [{"charges": "+1/0", "above_valence_band_eV": 0.82, "below_conduction_band_eV": 0.02, "kind": "shallow donor"}], "formation_energy_with_fermi_level_at_valence_band_top_eV": {"+1": 0.7, "0": 1.52}, "formation_energy_with_fermi_level_in_mid_gap_eV": 1.12, "growth_for_these_energies": {"favours_the_defect": "most", "chemical_potentials_from_elements_at_0_K_eV": {"O": -5.62, "As": -1.47}, "in_equilibrium_with": ["elemental Al", "solid Ca₃Al₂As₄ (structure by analogy)", "solid Al₂O₃ from the Materials Project", "solid Ca₃AlAs₃ from the Materials Project"]}}, "structure": {"cell": {"a": 15.914, "b": 4.129, "c": 7.767, "beta": 109.65}, "sites": [["Ba", "4i", 0.1235, 0, 0.5445], ["Ca", "2a", 0, 0, 0], ["Al", "4i", 0.3296, 0, 0.0231], ["As", "4i", 0.2106, 0, 0.181], ["As", "4i", 0.475, 0, 0.2502]], "relaxed_in": "r²SCAN+rVV10", "starting_structure": "a calculated one from the Alexandria database"}, "ground_state": {"method": "r²SCAN+rVV10", "program": "our DFT code", "energy_above_hull_meV_per_atom": 5, "magnetic_order": "none"}, "notes_on_the_results": {"notes": ["Aligned by the mean electrostatic potential, HSE06's valence-band top lies 0.21 eV below r²SCAN+rVV10's, and its conduction-band bottom 0.09 eV above r²SCAN+rVV10's, whose gap is 0.53 eV with the supercell's settings. Unless it is said below, a deep level stays put while those edges move, so its depth changes by that edge's shift.", "The level (+1/0) is shallow: no deeper state of its electron was found by a search that began in PBEsol, and a hydrogen-like model with a calculated band mass of 0.31 free-electron masses binds it by roughly 0.015 eV.", "At a charge of +1, it has 1 Al at 1.73 Å and 2 Ca at 2.33 Å, where As had 1 Al at 2.39 Å, 2 Ca at 2.95 Å and 4 Ba at 3.31 to 3.38 Å (of which 4 Ba are now 3.87 to 4.19 Å away), and lies 0.9 Å off the site.", "These energies put the crystal 5 meV per atom above its competing phases of other formulas, which is within the functional's error, so it is taken as level with them, which narrows the chemical potentials' range or fixes them.", "With the Fermi level at the valence-band top, the formation energy is 4.01 eV at a charge of −1. By these runs that charge is never stable, and in a larger cell the defect may not keep it.", "The remaining notes are on the crystal's structure and ground state.", "At its size, the gap in r²SCAN+rVV10 is typically 20 to 40% too narrow, by our tests, and can be under half the real one."], "on_the_method": {"known_error": "Twenty donors' levels were 0.15 eV from measured ones on average, but the seven deeper than 0.1 eV were 0.4 off and the worst 1.4; formation energies were 0.5 eV off for Schottky and Frenkel pairs, nearly all in halides, and a like calculation of neutral oxygen vacancies was 0.8 eV off."}}, "run_times": {"this_property": ["Our DFT code, r²SCAN single point, 2 runs (9 atoms): 9 s (48 k-points) and 16 s (160 k-points) on 4 vCPUs (AMD EPYC).", "Our DFT code, r²SCAN single point with band energies (9 atoms, 96 k-points, bands at 178 k-points): 15 s on 16 vCPUs (AMD EPYC).", "Our DFT code, r²SCAN single point with band energies, 2 runs (9 atoms, 96 k-points): 19 s (bands at 32 k-points) and 19 s (bands at 26 k-points) on 4 vCPUs (AMD EPYC).", "Our DFT code, HSE06 single point with band energies (9 atoms, 80 k-points, bands at 2 k-points): 2.4 min on 16 vCPUs (AMD EPYC).", "Our DFT code, r²SCAN single point with band energies (9 atoms, 80 k-points, bands at 4 k-points): 10 s on 4 vCPUs (AMD EPYC).", "Our DFT code, r²SCAN DFPT Γ-point phonons, permittivity and Born charges with their ground state (9 atoms, 160 k-points, further k-points of its own for the field's response): 95 s on 16 vCPUs (AMD EPYC).", "pydefect, finite-size charge corrections, 11 runs: 2 to 3 s each on 4 vCPUs (Intel Xeon), summing to 24 s.", "Its runs, timed or not, include those on the perfect crystal, and any on an element, but not those behind its hull of competing phases."]}}